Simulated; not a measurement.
{"formula": "Ba2PtInO6", "space_group": "Fm-3m", "property": "orbital make-up of the electronic states", "method": {"name": "r²SCAN, with Löwdin's projections of the states", "program": "our DFT code", "known_error": "In our tests on 61 crystals, our DFT code and VASP agreed within 0.05 eV on a centre and 1 point on a share nine times in ten, but another choice of orbitals often changes a share by 10 to 60% of itself, and typically moves a centre by 0.1 eV, or by 0.3 for an early metal's d and 0.7 for a metal's p."}, "notes": ["Our DFT code projects the states on free atoms' orbitals, made orthogonal by Löwdin's method, and our own script averages over energy, so counts and shares are approximate.", "A shell's centre is the mean energy of the middle 80% of its filled states, over all its element's atoms, and its marks are the means around their 10% and 90% points. Its count includes its share of the bonds, so a formally empty shell has one too.", "What a shell has below the lowest energy that is counted, as in the 2s bands of N, O and F, is left out, so its count can be short.", "Energies are from the Fermi level, and states are counted down to −12 eV, or −17 for Ba 5p and In 5s. A shell may have gaps between its marks, so its centre is a mean and needn't be a level. Weight in a distant band can pull a mark far out, and the centre too.", "Densities of states are of both spins, and are converged to about 5%, except beside narrow peaks and in dips. Those at the Fermi level are averaged over about 0.1 eV, so beside a steep edge they take in its tail.", "The rest of the states lies in shells that aren't named, such as most elements' outer s, or in no orbital, as between the atoms. Most metals' empty p shells aren't projected on, so their neighbours' counts and shares take in part of that weight.", "The empty d shell of Ba is projected on for the shares, and not for the counts.", "The d shell of Ba is wide enough to take in part of the neighbours' states, so its weight at the Fermi level can be too high.", "These states are calculated without spin–orbit coupling, which would split Ba 5p, In 5p and Pt 5d.", "The remaining notes are on the crystal's structure and ground state.", "Without a U, r²SCAN can turn an insulating oxide or halide with moments into a metal.", "The magnetic orders were compared without spin–orbit coupling, which is strong on Pt, and can change which is lowest.", "r²SCAN can give a metal moments that are too large, or that the real one lacks, and can choose the wrong order."], "caution": "The crystal's structure or ground state is in some doubt; see the notes after the results.", "values": {"filled_shells": {"Ba 5p": {"electrons_per_atom": 5.9, "centre_eV": -10.91, "lower_mark_eV": -11.2, "upper_mark_eV": -9.8}, "Pt 5d": {"electrons_per_atom": 7.3, "centre_eV": -4.44, "lower_mark_eV": -6.5, "upper_mark_eV": -0.3}, "In 5s": {"electrons_per_atom": 0.4, "centre_eV": -6.68, "lower_mark_eV": -7.6, "upper_mark_eV": -3.9}, "In 5p": {"electrons_per_atom": 0.7, "centre_eV": -4.56, "lower_mark_eV": -8.9, "upper_mark_eV": -1.4}, "O 2p": {"electrons_per_atom": 5.1, "centre_eV": -2.53, "lower_mark_eV": -6.0, "upper_mark_eV": -0.7}}, "states_at_the_fermi_level_per_eV_per_atom": 0.51, "mean_states_per_eV_per_atom_in_ranges_from_the_fermi_level": {"−1.5 to 0 eV": 0.73, "−0.3 to 0 eV": 0.66, "0 to 0.3 eV": 0.33, "0 to 1.5 eV": 0.081}, "shares_at_the_fermi_level_percent": {"O 2p": 59, "Pt 5d": 34, "Ba 5d": 3, "In 5p": 1, "the rest": 3}, "states_at_the_fermi_level_per_eV_per_atom_of_its_element": {"Ba 5d": 0.086, "Pt 5d": 1.74, "In 5s": 0.001, "In 5p": 0.03, "O 2p": 0.5}}, "structure": {"cell": {"a": 8.239}, "sites": [["Ba", "8c", 0.25, 0.25, 0.25], ["Pt", "4a", 0, 0, 0], ["In", "4b", 0.5, 0.5, 0.5], ["O", "24e", 0.2414, 0, 0]], "relaxed_in": "r²SCAN", "starting_structure": "a calculated one from the Alexandria database"}, "ground_state": {"method": "r²SCAN", "program": "our DFT code", "energy_above_hull_meV_per_atom": 8, "magnetic_order": "ferromagnetic"}, "notes_on_the_results": {"notes": ["Within 1.5 eV of the Fermi level the density of states, per eV and atom and averaged over about 0.1 eV, is highest (1.27) at the lower end of that range. Unaveraged, it is under 0.002, as in a gap or a very light band, from about +0.28 to +0.83 eV.", "The remaining notes are on the crystal's structure and ground state.", "The Pt ions lie on a symmetry axis and, by a rough count from the net moment, may have their d level partly filled. Uniform strains that split it led to no clearly lower state, but no run started from a Jahn–Teller distortion that alternates from ion to ion. So r²SCAN could have missed a gap that needs such a distortion, or an order of the orbitals or charges.", "Spin–orbit coupling takes the ground state's largest spin moment from 0.32 to 0.12 μB."]}, "run_times": {"this_property": ["Our DFT code, r²SCAN single point with density of states, 2 runs (10 atoms, 8×8×8 k-mesh, 14×14×14 k-mesh for the density of states, spin-polarised): 18 to 19 s each on 16 vCPUs (AMD EPYC).", "Of these, the runs added for the analysis of the shells (methods run: r²SCAN) used 5.1 vCPU-minutes.", "Of these, the runs added for the analysis of the Fermi level (methods run: r²SCAN) used 4.8 vCPU-minutes.", "A calculation may also rest on runs that weren't added for it."]}}